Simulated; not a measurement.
{"formula": "La3AuC", "space_group": "C2/m", "property": "plasma frequency and Fermi velocity", "method": {"name": "r²SCAN", "program": "The DFT code and BoltzTraP2 26.3.1", "known_error": "In our tests on 28 metals, its plasma frequencies missed the measured ones by 13% in the median and were mostly too high, most of all in the magnets Fe and FeSn, at 1.7 and 2.6 times the measured."}, "notes": ["BoltzTraP2 interpolated the bands from 4682 irreducible k-points. The sums over the Fermi surface are at 300 K, without spin–orbit coupling, averaged over magnetic domains. The plasma frequency is Drude's, unscreened. All electrons are taken to have one mean free path λ, which isn't calculated. Correlations that make electrons heavier are left out.", "These are the figures of the magnetic order that is given, and can change much with that order."], "caution": "The crystal's structure or ground state is in some doubt; see the notes after the results.", "structure": {"cell": {"a": 13.789, "b": 3.876, "c": 10.598, "beta": 106.08}, "sites": [["La", "4i", 0.1271, 0, 0.1991], ["La", "4i", 0.1587, 0, 0.5993], ["La", "4i", 0.3563, 0, 0.1031], ["Au", "4i", 0.4624, 0, 0.6211], ["C", "4i", 0.2539, 0, 0.8483]], "relaxed_in": "r²SCAN", "starting_structure": "a calculated one from the Alexandria database"}, "values": {"plasma_frequency_eV": 1.69, "rms_fermi_velocity_1e5_m_per_s": 2.07, "resistivity_times_mean_free_path_1e-16_ohm_m2": 38.6, "lowest_plasma_frequency_eV": 1.55, "highest_plasma_frequency_eV": 1.79, "resistivity_times_mean_free_path_along_best_axis_1e-16_ohm_m2": 35.0, "resistivity_times_mean_free_path_along_worst_axis_1e-16_ohm_m2": 46.3}, "ground_state": {"method": "r²SCAN", "program": "dft", "energy_above_hull_meV_per_atom": 45, "magnetic_order": "antiferromagnetic"}, "notes_on_the_results": {"notes": ["The plasma frequency is 1.79 eV along b, 1.73 along a and 1.55 normal to the ab plane, with a root mean square of 1.69. On their own k-mesh, these sums have 0.69 states per eV and atom at the Fermi level.", "The resistivity times λ is 35.0 × 10⁻¹⁶ Ω m² along b, 36.3 at 7° from a and 46.3 at 7° from the normal to the ab plane, with a harmonic mean of 38.6.", "The remaining notes are on the crystal's structure and ground state.", "Each spin is spread over several atoms or lies between them. The spin density's absolute value adds up to 0.78 μB per formula unit, and the moments within atomic spheres, without their signs, to 0.04. The state that counts as parallel spins has a net moment of 0.44 μB per formula unit, though part of that state's own spin density is opposed, so that its absolute value adds up to 0.82. DFT often gives a metal weak moments that the real one lacks, so this one's may not be real.", "A further run with spin–orbit coupling ended with markedly other moments than the ground state's, which may or may not be the coupling's doing."]}, "run_times": {"this_property": ["r²SCAN single point with band energies, 22 runs (20 atoms, 200 k-points, spin-polarised): from 3.6 min (bands at 74 k-points) to 19 min (bands at 397 k-points) on 16 vCPUs (Intel Xeon), summing to 2.4 h.", "BoltzTraP2, band interpolation and Boltzmann transport, 4 runs (20 atoms): from 5 s (22 bands, 74 irreducible k-points) to 17 s (24 bands, 1,586 irreducible k-points) on 16 vCPUs, summing to 33 s.", "BoltzTraP2, band interpolation and Boltzmann transport (20 atoms, 24 bands, 4,682 irreducible k-points): 44 s on 32 vCPUs (AMD EPYC).", "Together these used 39 vCPU-hours."]}}